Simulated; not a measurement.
{"formula": "MgNbOsAl", "space_group": "F-43m", "property": "spin–orbit splittings at the band edges", "method": {"name": "r²SCAN with spin–orbit coupling", "program": "dft", "known_error": "In our tests on 11 semiconductors with no atom heavier than tellurium, r²SCAN's split-off energies were typically 5% under the measured ones (in Carrier and Wei, arXiv:cond-mat/0403409), while its gaps are usually too narrow, and its spin splittings have had only one test against measurement (Sakano et al., arXiv:1205.3005)."}, "notes": ["The bands, and so the gap, were made self-consistent with spin–orbit coupling, with no atom moved.", "Coordinates of k are in the reciprocal axes of the conventional cell.", "The remaining notes are on the crystal's structure and ground state.", "In an intermetallic compound, boride, carbide or silicide of a transition metal, the gap in r²SCAN can be too wide as well as too narrow."], "caution": "Some of these results are doubtful; see the notes after them.", "values": {"r²SCAN_gap_without_the_coupling_eV": 0.44, "r²SCAN_gap_with_the_coupling_eV": 0.38, "valence_top_at": "near k = (0.49, 0.49, 0.49)", "conduction_bottom_at": "X", "valence_spin_splitting_meV": 16, "valence_spin_splitting_coefficient_α_eV_Å": 0.34, "conduction_spin_splitting_meV": 0, "conduction_spin_splitting_coefficient_α_eV_Å": 0.06}, "structure": {"cell": {"a": 6.285}, "sites": [["Mg", "4a", 0, 0, 0], ["Nb", "4c", 0.25, 0.25, 0.25], ["Os", "4b", 0.5, 0.5, 0.5], ["Al", "4d", 0.75, 0.75, 0.75]], "relaxed_in": "r²SCAN", "starting_structure": "a calculated one from the Open Quantum Materials Database"}, "ground_state": {"method": "r²SCAN", "program": "dft", "energy_above_hull_meV_per_atom": 6, "magnetic_order": "none"}, "notes_on_the_results": {"notes": ["r²SCAN's gap with the coupling, 0.38 eV, is well under HSE06's with spin–orbit coupling, 0.71, which can make the spin splittings many times too large.", "Without the coupling, neither edge is a threefold level that lies clear of the other bands, so no split-off energy is given.", "Spins at the valence edge: the band's two branches lie 16 meV apart. The edge lies 0.024 Å⁻¹ from L, where time reversal makes them meet, and 2.5 meV higher than the band there. Near L they part by 2αk, with a linear coefficient α of 0.34 eV Å along [1 1 1] and next to nothing across it. The two branches carry next to no spin.", "Spins at the conduction edge: the band's two branches lie within 1 meV of each other. Near X they part by 2αk, with a linear coefficient α of 0.06 eV Å across [1 0 0] and next to nothing along it. The spins turn the opposite way to k as k goes round the point, in Dresselhaus's pattern. Their component along any one axis makes up at most 50% of their squared length, with each direction of k weighted by its splitting squared. The points that are equivalent to it, or nearly, have other axes, and over them all the share is 33%. Rashba's pattern makes up 0% of the spins' squared length, with the same weights."]}, "run_times": {"this_property": ["r²SCAN+SOC single point with band energies (4 atoms, 6×6×6 k-mesh, with a search for the band edges over many further k-points): 14 s on 4 vCPUs (Intel Xeon)."]}}